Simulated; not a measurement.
{"formula": "RhPtCu", "space_group": "P3m1", "property": "electric field gradients and quadrupole couplings", "method": {"name": "r²SCAN", "program": "dft", "known_error": "In our tests on 74 crystals, none a known magnet or with a U, 83 quadrupole couplings lay typically 10% from the measured ones, but small ones can be far off, and in four salts with nearly degenerate d orbitals Fe's Mössbauer splittings were mostly 1.6 to 3 times too large."}, "notes": ["Spin–orbit coupling is left out, which can move the gradients at and beside Pt. In our tests it moved some heavy elements' by next to nothing, and Bi's in Bi₂Se₃ by over half.", "The gradients are those of the magnetic state, whose order, uneven filling of the orbitals or slight distortion can give a site a gradient or an asymmetry that the structure's symmetry forbids.", "The remaining notes are on the crystal's structure and ground state.", "The magnetic orders were compared without spin–orbit coupling, which is strong on Rh, and can change which is lowest."], "caution": "Some of these results are doubtful; see the notes after them.", "structure": {"cell": {"a": 2.701, "c": 13.037}, "sites": [["Rh", "1a", 0, 0, 0], ["Rh", "1b", "1/3", "2/3", 0.1645], ["Pt", "1c", "2/3", "1/3", 0.4914], ["Pt", "1c", "2/3", "1/3", 0.822], ["Cu", "1a", 0, 0, 0.326], ["Cu", "1a", 0, 0, 0.657]], "relaxed_in": "r²SCAN", "starting_structure": "a calculated one from the Alexandria database"}, "values": {"sites": null}, "ground_state": {"method": "r²SCAN", "program": "dft", "energy_above_hull_meV_per_atom": 70, "magnetic_order": "ferromagnetic", "kind_of_order_is_decided_in_this_method": false}, "notes_on_the_results": {"notes": ["The gradients are for atoms at rest. Vzz is the tensor's principal value of largest size, in 10²¹ V/m², and η its asymmetry. A site's number counts its element's sites in the structure's order. None is given as a value, since a gradient at Pt didn't settle.", "At Pt1, Vzz = +3.75 along c and η = 0. A coarser mesh of k-points changes it by 18%.", "The gradient at Pt2 didn't settle, since its Vzz of about −0.08 changes by 0.20 on a coarser mesh of k-points.", "By Löwdin's projections, Pt1's d orbitals hold 9.07 electrons, and dxy + dx²−y² − (dxz + dyz)/2 − dz² is −0.26, with z along the axis of Vzz. These counts move charge from anions to cations, so they compare only between sites with like neighbours, and to about 0.03 electron. A positive imbalance makes Vzz more positive, but uneven p orbitals, which aren't counted, often outweigh it.", "Vzz at other sites: Rh1 −0.12, Rh2 −2.02, Cu1 −2.25, Cu2 −1.80. Vzz at Rh1 is unsure, since it changes much with the k-points.", "At another element's site that isn't called unsure, a coarser mesh of k-points may change the gradient by up to a quarter, or by 0.04 × 10²¹ V/m² where it is small.", "The remaining notes are on the crystal's structure and ground state.", "The magnetic order is undecided, since the lowest states are too close to rank with confidence. DFT often gives a metal weak moments that the real one lacks, so this one's may not be real."]}, "run_times": {"this_property": ["r²SCAN single point with electric field gradients, 2 runs (6 atoms, spin-polarised, 800 eV cutoff): 1.7 min (2,304 k-points) and 2.7 min (4,500 k-points) on 16 vCPUs (AMD EPYC).", "r²SCAN single point (6 atoms, 1,296 k-points, spin-polarised): 1.7 min on 4 vCPUs (AMD EPYC).", "Together these used 77 vCPU-minutes."]}}